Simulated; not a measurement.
{"step": "H in the N vacancy → the vacancy + H on a nearby anion, in a cell of charge +2", "site": "a vacancy of N", "place": "6.2 Å into the GaN from interface 2, the N face, (000-1), of GaN under Al₂SiO₅", "stack": "Al₂SiO₅ on GaN(0001)", "series": ["the reactions of one N vacancy (at N61, a vacancy of N) in a stack of Al₂SiO₅ on GaN(0001), by the reagent", "the step H in the N vacancy → the vacancy + H on a nearby anion, in a cell of charge +2, at the N vacancy of GaN in a stack of Al₂SiO₅ on GaN(0001), by its depth at interface 1, the Ga face, (0001), of GaN under Al₂SiO₅"], "model": "The clean cell has 275 atoms and is 11.5 × 11.5 Å in the plane. It repeats 13 Å of GaN and 11 Å of amorphous Al₂SiO₅, with no vacuum. The cell is a periodic stack of 13 Å of GaN(0001), at its own r²SCAN lattice in the plane, and 11 Å of amorphous Al₂SiO₅, of about 2.8 g/cm³. The channel's two faces have 14 Ga–O, 7 N–Al, 5 N–Si, 3 N–H and 1 Ga–H bonds. The film has just enough oxygen to close every shell. The learned potentials NEP89 and PET-MAD melted the film and cooled it over about 110 ps, with restraints that kept the faces' chosen bonds, the layers and a small dipole, and kept it from crystallising. It was chosen from several such quenches for a clean gap and a weak field in the channel, in r²SCAN. r²SCAN made and undid 12 defects in it, to let it settle, and relaxed its atoms and its period. A real interface has many local structures, and this is only one model.", "method": "Plane-wave PAW DFT in our DFT code, with waves that fade out about a cutoff of 510 eV and end at 561, the one k-point (¼, ¼, ¼) and 0.01 eV of Gaussian smearing. A model of springs sketched routes for this step, with its possible partners and the sides from which they meet. A learned potential followed those, and proposed 4 routes. The meta-GGA r²SCAN took a single point at each one's top, and relaxed the ends of each, with all atoms free in a fixed lattice. It ran a climbing-image nudged elastic band of five inner images on 3 of them, and the one with about the lowest top is given, with a preference for the named bonds and for low ends. The screened hybrid HSE06 then relaxed that route's ends and band again. The values in the double range-separated hybrid HISS are single points on HSE06's structures. A charge's periodic images are removed by this study's own solution of Komsa and Pasquarello's model for layered dielectrics. A band edge is the bulk's in the same functional, lined up by the potential in its layer. Every functional's start, top and end were solved with a search for lower electronic states. This is one step at one site of one model, and another mechanism can be lower. The energies have no vibrations, tunnelling or temperature.", "known_errors": "Against 10 measured activation energies of H₂'s reaction with dangling bonds and of the H's loss, with zero-point terms, HSE06 was 0.35 eV off on average (16% of their size). That missed our marks, but beat predicting no change between like cases. The others' mean misses were: HISS 0.36 eV (17%), r²SCAN 0.39 eV (18%). At the Si and Ge of a channel, its barriers counted from H₂ in the gas were on average 0.33 eV too low (21%), and its energies to free an H atom 0.48 eV too high (18%). Some of the measured barriers count from H₂ dissolved in the oxide, which could move that first error by 0.1 eV (6%) either way. Those are all in Si, SiGe, SiC or SiO₂, and no other material's, passivant's or step's energy was checked. In 162 cases drawn at random, a wider search from another seed found a top over 0.1 eV lower in r²SCAN for 11, by up to 1.05 eV (65% of its barrier). In 124 cases, VASP's r²SCAN barrier on the same structures differed by 0.01 eV on average (0.9%).", "notes": ["In r²SCAN another route's end, with the products placed otherwise, lies 0.47 eV under this one's, so the barrier from there is that much higher."], "conventions": "The reaction energy is the end's less the start's. Each is this route's own local minimum, with the reactants or the products side by side, and their lowest form can lie well under it. Atoms keep their numbers in the clean stack, but for added ones and the site's own H, which follow those, and z runs across the layers. Each near atom is given in one periodic image, so a bond may cross the cell's edge. An IAO charge is an atom's charge in our DFT code's intrinsic atomic orbitals. This thin cell's gap is wider than the bulk's, so it can hold a carrier on atoms that it would leave in a thick layer.", "bonds_in_HSE06": {"formed": ["N75–H276"]}, "barrier_eV": {"HSE06": 2.31, "HISS": 2.57, "r²SCAN": 2.25}, "reverse_barrier_eV": {"HSE06": 0.92, "HISS": 1.01, "r²SCAN": 0.81}, "reaction_energy_eV": {"HSE06": 1.39, "HISS": 1.56, "r²SCAN": 1.44}, "agreement_of_the_functionals": {"spread_of_the_barrier": "0.32 eV, or 14% of HSE06's barrier", "all_give_the_reaction_energy_one_sign": true}, "paths": {"HSE06": {"distance_along_it_angstrom": [0.0, 0.46, 0.87, 1.35, 1.79, 2.19, 2.65], "uncorrected_energy_eV": [0.0, 0.09, 0.44, 1.38, 2.3, 1.56, 1.37], "lengths_angstrom": {"N75–H276": [3.14, 2.83, 2.49, 2.01, 1.49, 1.06, 1.03], "Ga76–H276": [2.13, 1.97, 1.85, 1.74, 1.73, 1.87, 2.09]}}, "r²SCAN": {"distance_along_it_angstrom": [0.0, 0.47, 0.93, 1.37, 1.8, 2.21, 2.65], "uncorrected_energy_eV": [0.0, 0.08, 0.5, 1.42, 2.25, 1.56, 1.43], "lengths_angstrom": {"N75–H276": [3.14, 2.83, 2.43, 1.99, 1.48, 1.06, 1.03], "Ga76–H276": [2.11, 1.96, 1.82, 1.72, 1.72, 1.87, 2.08]}}}, "hydrogen's_vibrations_in_r²SCAN": {"moving_atoms_with_all_others_held": ["H276"], "harmonic_modes_per_cm": {"start": [638, 673, 765], "top": ["1389i", 795, 1459], "end": [837, 872, 3078]}, "zero_point_energy_to_add_eV": {"barrier": {"H": 0.011, "D": 0.008}, "reverse_barrier": {"H": -0.157, "D": -0.111}, "reaction_energy": {"H": 0.168, "D": 0.119}}}, "rates": {"about": "Estimates as (kT/h) exp(−barrier/kT), with any zero-point term above, and with no entropy or tunnelling. They are for atoms that already lie as at that end, so the supply of a reactant isn't in them. A barrier under 0.15 eV has none, nor has a path with no top between its ends, or an end that is held or that lies over a dip. The isotope ratio is from the harmonic partition functions of the modes above. An error of 0.1 eV is a factor of 18 at 125 °C, and of 6 at 400 °C.", "forward at 125 °C": {"log10_per_second": {"HSE06": -16.5, "HISS": -19.8, "r²SCAN": -15.7}, "spread_in_decades": 4.1, "rate_over_that_with_D_for_every_moving_H": 1.1}, "forward at 400 °C": {"log10_per_second": {"HSE06": -4.2, "HISS": -6.2, "r²SCAN": -3.8}, "spread_in_decades": 2.4, "rate_over_that_with_D_for_every_moving_H": 1.3}, "reverse at 125 °C": {"log10_per_second": {"HSE06": 3.3, "HISS": 2.1, "r²SCAN": 4.7}, "spread_in_decades": 2.6, "rate_over_that_with_D_for_every_moving_H": 4.0}, "reverse at 400 °C": {"log10_per_second": {"HSE06": 7.4, "HISS": 6.8, "r²SCAN": 8.3}, "spread_in_decades": 1.5, "rate_over_that_with_D_for_every_moving_H": 2.4}}, "electrons_in_HSE06": {"gap of GaN, eV": 3.21, "start": {"iao_charges": {"H276": -0.17, "Ga88": 0.81, "Ga76": 0.84, "Ga77": 0.85, "Ga46": 0.88, "N75": -0.85}, "localised orbitals over the valence edge of GaN": [{"eV": 3.24, "spin": "both", "filling": 0.0, "largest_shares": {"H276": 0.12, "Ga77": 0.1, "Ga76": 0.08, "N63": 0.04}}]}, "top": {"iao_charges": {"H276": 0.17, "Ga88": 0.7, "Ga76": 0.72, "Ga77": 0.82, "Ga46": 0.75, "N75": -0.82}, "localised orbitals over the valence edge of GaN": [{"eV": -0.56, "spin": "both", "filling": 1.0, "largest_shares": {"H276": 0.13, "N75": 0.13, "Ga88": 0.06, "Ga46": 0.05}}, {"eV": 2.41, "spin": "both", "filling": 0.0, "largest_shares": {"Ga77": 0.22, "H276": 0.15, "N75": 0.1, "Ga90": 0.04}}]}, "end": {"iao_charges": {"H276": 0.3, "Ga88": 0.7, "Ga76": 0.68, "Ga77": 0.7, "Ga46": 0.74, "N75": -0.83}, "localised orbitals over the valence edge of GaN": [{"eV": -0.61, "spin": "both", "filling": 1.0, "largest_shares": {"Ga76": 0.11, "Ga77": 0.09, "Ga88": 0.09, "Ga46": 0.07}}, {"eV": 2.98, "spin": "both", "filling": 0.0, "largest_shares": {"Ga46": 0.12, "Ga76": 0.12, "Ga77": 0.12, "Ga88": 0.09}}]}}, "ends_in_HSE06": {"start": [{"atom": "H276", "bonds_angstrom": {}}, {"atom": "Ga88", "bonds_angstrom": {"N73": 1.897, "N103": 1.901, "N70": 1.902}, "bond_angles_degrees": [112.7, 114.1, 114.8]}, {"atom": "Ga76", "bonds_angstrom": {"N65": 1.891, "N75": 1.893, "N91": 1.899}, "bond_angles_degrees": [114.8, 115.2, 115.4]}, {"atom": "Ga77", "bonds_angstrom": {"N63": 1.887, "N62": 1.891, "N92": 1.9}, "bond_angles_degrees": [115.2, 115.5, 116.1]}, {"atom": "Ga46", "bonds_angstrom": {"N32": 1.875, "N43": 1.875, "N31": 1.878}, "bond_angles_degrees": [116.3, 117.9, 118.7]}, {"atom": "N75", "bonds_angstrom": {"Ga76": 1.893, "Ga84": 1.942, "Ga60": 1.954, "Ga90": 1.984}, "bond_angles_degrees": [103.1, 108.3, 108.7, 109.2, 113.1, 114.1]}], "end": [{"atom": "H276", "bonds_angstrom": {"N75": 1.033}}, {"atom": "Ga88", "bonds_angstrom": {"N103": 1.921, "N73": 1.921, "N70": 1.942}, "bond_angles_degrees": [110.4, 111.2, 111.6]}, {"atom": "Ga76", "bonds_angstrom": {"N65": 1.9, "N91": 1.911, "N75": 2.031}, "bond_angles_degrees": [109.0, 109.5, 114.9]}, {"atom": "Ga77", "bonds_angstrom": {"N63": 1.923, "N62": 1.929, "N92": 1.94}, "bond_angles_degrees": [110.8, 111.4, 111.5]}, {"atom": "Ga46", "bonds_angstrom": {"N32": 1.898, "N43": 1.911, "N31": 1.916}, "bond_angles_degrees": [112.2, 113.3, 113.3]}, {"atom": "N75", "bonds_angstrom": {"H276": 1.033, "Ga84": 2.031, "Ga76": 2.031, "Ga60": 2.04, "Ga90": 2.287}}]}, "near_atoms_in_HSE06_angstrom": {"start": {"H276": [1.29, 0.92, 0.32], "N75": [-0.85, -1.37, 0.18], "Ga76": [0.86, -1.08, 0.92], "Ga88": [-0.08, 2.27, 0.85], "Ga84": [-2.19, -0.12, 0.83], "N70": [-1.73, 1.65, 0.14], "Ga46": [1.33, 0.91, -2.08], "Ga60": [-0.89, -1.38, -1.77], "N31": [0.91, -0.9, -2.34], "Ga55": [-1.77, 1.66, -1.83], "N91": [0.91, -0.89, 2.81], "N65": [2.25, -2.14, 0.19], "N39": [-2.19, -0.11, -2.5], "N103": [0.04, 2.17, 2.74], "N99": [-2.16, -0.12, 2.76], "Ga90": [-1.31, -3.2, 0.81], "Ga77": [3.34, 1.47, 0.91], "Ga106": [1.34, 0.9, 3.43], "Ga120": [-0.89, -1.41, 3.47], "N73": [0.5, 3.95, 0.17], "N32": [3.12, 1.4, -2.36], "N45": [-1.27, -3.17, -2.34], "N92": [3.12, 1.4, 2.8], "Ga79": [1.82, -3.95, 0.85], "Ga83": [4.03, -1.66, 0.86], "Ga110": [2.27, -2.15, 3.52], "N63": [3.56, 3.19, 0.16]}, "top, those over 0.1 Å from the start": {"H276": [0.0, 0.0, 0.0], "N75": [-0.8, -1.24, 0.15], "Ga76": [1.02, -1.01, 0.97], "Ga46": [1.3, 0.89, -1.88]}, "end, those over 0.1 Å from the start": {"H276": [-0.58, -0.22, -0.2], "N75": [-0.79, -1.18, 0.12], "Ga76": [1.06, -0.87, 0.92], "Ga88": [0.01, 2.2, 0.82], "Ga84": [-2.3, -0.06, 0.89], "Ga46": [1.34, 0.9, -1.84], "Ga60": [-0.89, -1.41, -1.9], "Ga77": [3.17, 1.42, 0.85]}}, "other_routes_in_r²SCAN": ["Its top lies 0.01 eV over the given one's.", "Its top lies 0.06 eV over the given one's."], "run_times": ["r²SCAN relaxation in our DFT code (275 atoms): 123 s on 16 vCPUs (AMD EPYC).", "r²SCAN single point with a search for lower states in our DFT code, 4 runs (275 atoms): 134 to 526 s each on 16 vCPUs (AMD EPYC, Intel Xeon).", "sketches of the reaction's routes from a model of springs: 5 s on 2 vCPUs (AMD EPYC).", "searches for saddles and their ends with a learned potential, and not DFT (275 atoms): 79 s on one shared H100.", "r²SCAN single point in our DFT code, 4 runs (275 atoms): 62 to 113 s each on 16 vCPUs (AMD EPYC, Intel Xeon).", "r²SCAN relaxation of a reaction's end in our DFT code, 8 runs (275 atoms): 109 to 388 s each on 16 vCPUs (AMD EPYC, Intel Xeon).", "r²SCAN elastic band in our DFT code, 3 runs (275 atoms): 613 to 756 s each on 16 vCPUs (AMD EPYC).", "HSE06 relaxation in our DFT code (275 atoms): 426 s on 16 vCPUs (AMD EPYC).", "HSE06 single point with a search for lower states in our DFT code (275 atoms): 43 s on one H200.", "HSE06 relaxation of a reaction's end in our DFT code, 2 runs (275 atoms): 315 to 355 s each on 16 vCPUs (AMD EPYC).", "HSE06 elastic band in our DFT code (275 atoms): 3,461 s on 32 vCPUs (Intel Xeon).", "HSE06 single point with a search for lower states in our DFT code, 3 runs (275 atoms): 691 to 1,109 s each on 32 vCPUs (AMD EPYC).", "HISS single point with a search for lower states in our DFT code, 3 runs (275 atoms): 974 to 1,060 s each on 32 vCPUs (AMD EPYC).", "HISS single point with a search for lower states in our DFT code (275 atoms): 75 s on one H100.", "r²SCAN displacements of hydrogen in our DFT code, 3 runs (275 atoms): 275 to 323 s each on 16 vCPUs (AMD EPYC, AMD EPYC 9755, Intel Xeon)."]}